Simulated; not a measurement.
{"formula": "Fe2AlGe", "space_group": "Pm-3m", "property": "optical response and colour of a metal", "method": {"name": "r²SCAN", "program": "dft", "known_error": "In our tests on 21 metals, its reflectance near 633 nm missed the measured one by 4 percentage points in the median, but by 19 to 28 in copper, TiN and AuAl₂, and in an earlier test by 38 in VN."}, "notes": ["The spectrum is that of independent particles, without local fields or spin–orbit coupling. The free electrons' damping isn't calculated, but taken as 0.1 eV. The transitions between bands are smeared by 0.1 eV, and their lifetimes, which would smooth peaks and dips, are left out.", "A reflectance is a flat surface's at normal incidence, and the colour is that of its mirror reflection in daylight. They and ε are means over polarisations. The film is free-standing and has that mean ε, and the sunlight is AM1.5G. The sphere is far smaller than the wavelength, and a value for a range is a mean over photon energy.", "These are the figures of the magnetic order that is given, and can change much with that order. The plasma energy and colour can be far off if the moments are false. Its magnetic order, with its orbitals, has less symmetry than the structure, and so adds to any difference between polarisations. Domains, or warmth, would average that part out.", "The lowest plasmon is taken as the first energy at which ε₁ rises through zero with an ε₂ under 2, or under 5 if that zero is sharp. The strongest peak of energy loss can lie far higher. Over 8 eV ε₁ often grazes zero, so the plasmon can be many eV wide, and another zero could have counted. Its energy hasn't been tested against measurement.", "The remaining notes are on the crystal's structure and ground state.", "r²SCAN puts the magnetic metals Cr, Fe and Co too low in energy beside many of their compounds, so one that has been made can seem unstable, most of all where that element is among its competing phases.", "r²SCAN can give a metal moments that are too large, or that the real one lacks, and can choose the wrong order."], "caution": "The crystal's structure or ground state is in some doubt; see the notes after the results.", "values": {"unscreened_plasma_energy_of_free_electrons_eV": 3.04, "lowest_plasmon_eV": 20.47, "interband_onset_eV": null, "reflectance_percent": {"450 nm": 43, "550 nm": 48, "633 nm": 54, "650 nm": 53}, "permittivity_at_633_nm": {"ε1": 1.1, "ε2": 21}, "interband_ε2": {"0.5 eV": 47, "0.75 eV": 31, "1 eV": 26, "1.25 eV": 25, "1.5 eV": 24, "2 eV": 20, "3 eV": 10, "5 eV": 9.8}, "colour_CIELAB": {"L*": 76, "a*": 2, "b*": 7, "C*": 7}, "sunlight_absorbed_by_an_opaque_piece_percent": 48, "daylight_through_a_10_nm_film_percent": 28, "absorption_of_a_small_sphere_in_water_um2_per_um3": {"400 to 700 nm": 17, "700 to 1350 nm": 5.3}, "mean_interband_ε2_from_800_to_2500_nm": 29}, "structure": {"cell": {"a": 5.768}, "sites": [["Fe", "8g", 0.256, 0.256, 0.256], ["Al", "1a", 0, 0, 0], ["Al", "3d", 0.5, 0, 0], ["Ge", "1b", 0.5, 0.5, 0.5], ["Ge", "3c", 0, 0.5, 0.5]], "relaxed_in": "r²SCAN", "starting_structure": "a calculated one from the Open Quantum Materials Database"}, "ground_state": {"method": "r²SCAN", "program": "dft", "energy_above_hull_meV_per_atom": 195, "magnetic_order": "ferrimagnetic", "kind_of_order_is_decided_in_this_method": false}, "notes_on_the_results": {"notes": ["The mean ε₁ first rises through zero at 0.86 eV, but with an ε₂ of 28 that is too damped to count as a plasmon. The lowest zero that is sharp, or has little loss, is the plasmon at 20.47 eV.", "Up to 8 eV, the mean ε₂ of the transitions between bands has a local peak of 15 at 6.2 eV. It is already over 1 at 0.3 eV, the lowest energy that is looked at, so no onset is given. A clear window, in which it stays under 1 just above the plasmon, is looked for only where the plasmon lies under 5 eV.", "The absorption of a small sphere of it in water has no strong, clear peak between 0.5 and 5 eV. The sphere's plasmon needs ε₁ near −3.5 and a small ε₂.", "From 1.99 eV to 2.05 eV, ε₁ is negative for one polarisation and positive for another. But to count as hyperbolic it has to be larger in size than ε₂ in both, and no such range is 0.05 eV wide. Within that stretch it comes nearest at 2.03 eV, where ε is −0.43 + 19i at 36° from c and 0.55 + 21i at 55° from c.", "The remaining notes are on the crystal's structure and ground state.", "The magnetic order is undecided, since the lowest states are too close to rank with confidence.", "In its magnetic order, a distortion strains the crystal by up to 0.2% and shifts atoms by up to 0.08 Å, which is averaged out in the structure that is given."]}, "run_times": {"this_property": ["r²SCAN single point with independent-particle optics (16 atoms, 500 k-points, 203 bands, k·p interpolation between the k-points, spin-polarised): 2.5 min on 16 vCPUs (AMD EPYC)."]}}